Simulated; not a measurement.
{"formula": "BiTeO4", "space_group": "C2", "property": "point defect", "of": {"defect": "F on O's site", "site": ["O", "4c", 0.0989, 0.3019, 0.3584]}, "method": {"name": "r²SCAN supercell at one k-point, searched from several starting structures in PBEsol, corrected for its size, and set against HSE06's band edges", "program": "VASP 6.6.1, with our DFT code for the band edges and the permittivity, and pydefect 0.10.1 for the correction", "known_error": "Twenty donors' levels were 0.15 eV from measured ones on average, but the seven deeper than 0.1 eV were 0.4 off and the worst 1.4; formation energies were 0.5 eV off for Schottky and Frenkel pairs, nearly all in halides, and a like calculation of neutral oxygen vacancies was 0.8 eV off."}, "notes": ["Only the nearest neighbours are listed, so longer bonds may be left out. In such a compound of Bi, HSE06's gap may be too wide as well as too narrow, and the levels' depths err with it. The edges' error also passes into the formation energies of charged states, and of those with a shallow or localised carrier.", "The remaining notes are on the crystal's structure and ground state.", "With spin–orbit coupling a gap in r²SCAN is usually too narrow, so it needn't be nearer the real one than the gap without."], "caution": "Some of these results are doubtful; see the notes after them.", "values": {"host_band_gap_eV": 3.74, "stable_charges": [1, -1], "transition_levels": [{"charges": "+1/-1", "above_valence_band_eV": 2.45, "below_conduction_band_eV": 1.29}], "formation_energy_with_fermi_level_at_valence_band_top_eV": {"+1": -1.75, "-1": 3.16}, "formation_energy_with_fermi_level_in_mid_gap_eV": 0.12, "growth_for_these_energies": {"favours_the_defect": "most", "chemical_potentials_from_elements_at_0_K_eV": {"F": -2.85, "O": -1.1}, "in_equilibrium_with": ["solid Bi(TeO₃)F (structure by analogy)"]}}, "structure": {"cell": {"a": 12.788, "b": 5.608, "c": 10.306, "beta": 114.56}, "sites": [["Bi", "2a", 0, 0, 0], ["Bi", "2b", 0, 0.0673, 0.5], ["Bi", "4c", 0.2251, 0.5085, 0.0986], ["Te", "4c", -0.0006, 0.552, 0.2493], ["Te", "4c", 0.2328, 0.6301, 0.6354], ["O", "4c", 0.0685, 0.767, 0.4058], ["O", "4c", 0.0784, 0.331, 0.9065], ["O", "4c", 0.1003, 0.6675, 0.1662], ["O", "4c", 0.0989, 0.3019, 0.3584], ["O", "4c", 0.1033, 0.7924, 0.874], ["O", "4c", 0.111, 0.4527, 0.6699], ["O", "4c", 0.1833, 0.9416, 0.6541], ["O", "4c", 0.1849, 0.148, 0.1585]], "relaxed_in": "r²SCAN", "starting_structure": "a calculated one from the Alexandria database"}, "ground_state": {"method": "r²SCAN", "program": "our DFT code", "energy_above_hull_meV_per_atom": 0, "magnetic_order": "none"}, "notes_on_the_results": {"notes": ["Charges from +1 to −1 were calculated, in a supercell of 72 atoms whose images lie 10.3 Å apart. There, at one mean-value k-point, away from Γ, VASP relaxed 13 defect structures with PBEsol, and then, with r²SCAN, the best at each charge that the defect held. A relaxation stops, often at its first step in the second functional, once it is predicted to gain under 4 meV more in the first or 8 meV in the second, and that gain is counted. One that runs out of steps may have up to 50 meV left. The size correction (after Kumagai and Oba) uses a static permittivity of 24 to 67 by axis. Of three sites it is on the one that is lowest at a charge of +1, by 0.07 and 0.15 eV in PBEsol. Its other charges were started only there, and on another site its levels may differ. Of the eight sites that O has, only three were calculated.", "Aligned by the mean electrostatic potential, HSE06's valence-band top lies 0.51 eV below r²SCAN's, and its conduction-band bottom 0.27 eV above r²SCAN's, whose gap is 2.96 eV with the supercell's settings. These values leave out spin–orbit coupling, which narrows the ground state's gap by 0.18 eV. Unless it is said below, a deep level stays put while those edges move, so its depth changes by that edge's shift.", "The level (+1/−1) takes more than one electron at once (negative U), and there the charge 0 lies 0.27 eV higher with its electron self-trapped (and its self-interaction taken out).", "At a charge of +1, it has 1 Te at 1.99 Å, where O had 1 Te at 1.91 Å. At a charge of −1, it has 1 Te at 2.17 Å and 1 Bi at 2.61 Å, where O had 2 Te at 1.91 to 2.33 Å and 1 Bi at 2.64 Å (of which 1 Te is now 2.69 Å away), and lies 0.9 Å off the site.", "The following capture's numbers are only for information, and aren't settled, since one of its two states is never stable. At a charge of 0 the defect can capture a hole from the valence-band top, which frees 2.72 eV. The atoms then move, by 3.1 amu^½ Å in mass-weighted distance, and give 1.47 eV to phonons, so the emission peaks at 1.26 eV. Of that relaxation, 0.29 eV is the correction for the cell's size, mostly for the ions' polarisation beyond it. The motion and its forces are only those within the cell. By the forces that set off that motion, the phonons' mean energy is 54 meV, and so the Huang–Rhys factor is 27. That makes the band 0.66 eV wide at half its height in the cold, and 0.75 eV at 300 K. The two states' parabolas cross 0.27 eV up, which is the classical barrier to capture without light. Any error in HSE06's gap passes into these energies. This capture is at the level (+1/0), 2.72 eV above the valence-band top and 1.02 eV below the conduction-band bottom. That isn't among the levels above, since the state at a charge of 0 misses being stable by 0.27 eV where it comes nearest. In that state the electron traps itself. 26% of its orbital is on one Te, with 43% in all on four O and 8% on one F nearby. The Te's 5 bonds to O, of 1.88 to 1.96 Å, lengthen by between 0.02 and 0.13 Å, and its bond to F, of 1.99 Å, lengthens by 0.33 Å.", "With the Fermi level at the valence-band top, the formation energy is 0.97 eV at a charge of 0. By these runs that charge is never stable.", "F₂ and O₂ are taken as no richer than at 1000 K and 1 bar, and all else is at 0 K. With the Fermi level less than 1.75 eV above the valence-band top, or less than 0.58 eV below the conduction-band bottom, its energy is below zero, so it would form until it had pushed the Fermi level back.", "Another form of this crystal is 4 meV per atom lower, so this one may be unstable to a distortion that this supercell can't hold.", "The remaining notes are on the crystal's structure and ground state.", "Without spin–orbit coupling, a wide gap in r²SCAN of an oxide of Bi is typically within about 10% of the measured edge of absorption."]}, "run_times": {"this_property": ["Our DFT code, r²SCAN single point (24 atoms, 30 k-points): 22 s on 4 vCPUs (AMD EPYC).", "Our DFT code, HSE06 single point with band energies (24 atoms, 30 k-points, bands at 4 k-points): 3.7 min on 16 vCPUs (AMD EPYC).", "Our DFT code, r²SCAN single point with band energies (24 atoms, 60 k-points, bands at 4 k-points): 12 s on 16 vCPUs (AMD EPYC).", "Our DFT code, r²SCAN DFPT Γ-point phonons, permittivity and Born charges with their ground state (24 atoms, 30 k-points, further k-points of its own for the field's response): 97 s on 16 vCPUs (AMD EPYC).", "pydefect, finite-size charge corrections, 20 runs: 2 to 5 s each on 4 vCPUs, summing to 51 s.", "Its runs, timed or not, include those on the perfect crystal, and any on an element, but not those behind its hull of competing phases."]}}